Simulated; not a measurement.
{"title": "Solution and diffusion of S in amorphous Ti₃₇Al₂₇C₃₆", "host": "amorphous Ti₃₇Al₂₇C₃₆", "guest": "S", "method": "Plane-wave PAW DFT in VASP 6.6.1, as means over periodic cells of 100 to 120 atoms that learned potentials quenched. The learned potential PET-MAD-S 1.6 mapped the guest's sites and hops. r²SCAN chose among them, and relaxed the lowest site and the highest saddle. PBEsol and RPBE are single points on those structures, scaled to their own volumes of the host, and may themselves prefer others. The searches, relaxations and vibrations used 400 eV, the k-point (¼, ¼, ¼), Gaussian smearing of 0.15 eV and, for most elements, cheaper PAW files. The final single points used 500 eV, a shifted 2×2×2 mesh and smearing of 0.1 eV, extrapolated to none, with the files C_GW_new, Al, S_h, Ti_sv. Atoms were moved without spin. r²SCAN's final run was repeated from starting moments for the glass alone, and for another structure if that or a rough test of its own gained over 0.01 eV. The lower counts, and the other methods have no spin. r²SCAN favours moments, so a few μB in a cell needn't mean that the real glass is magnetic. The potential's own forces on the glass alone were subtracted from it, and we added weak springs against the glass's rearrangements, which it puts too low. Sites and tops were ranked by DFT's single points, less the potential's estimate of their further relaxation, and it also chose the steps of DFT's relaxations. The highest saddle was converged on DFT's forces, has a negative curvature along its mode, and was relaxed to both sides. The energies of the other sites and tops are r²SCAN's single points at structures that the potential relaxed, and so are too high, and can lie over the converged saddle. The chain's neighbours and jumps are all the potential's, and its sample of places is spread evenly over the potential's ranking.", "lab_check": "This sort of case hasn't been checked against measurements. For H in metallic glasses, the same calculation mostly gave barriers that were too high, by 30 to 80%, and too low a D.", "known_errors": "Six cells with H, O or F were repeated in r²SCAN in four ways: on a 3×3×3 mesh, at 600 eV with more exact PAW files, relaxed on the final settings, and in a second program (our DFT code). The activation energy of diffusion moved by at most 0.08 eV or 6%, and the solution energy by at most 0.03 eV or 14% for H, and 0.11 eV or 3% for O and F. The search can err by more. A harder map, from another seed, changed neither energy in three cells with H. In six with O or F it left the solution energy alone, and changed the activation energy by −7 to +3%, or once by −13% through a fall of the glass's own. In three with Cl it moved the solution energy by −0.9 to +0.2 eV (up to 70%), and the activation energy by −8 to +39%. Relaxing four more sites in DFT gave a lower total energy in 2 of 12 cells with O or F, by 8 and 24% of the activation energy, perhaps through falls of the glass's own. No other guest had these tests. They came before a further search, with the guest in each host atom's place, which a cell names if it had it. Between the cells of one glass, the activation energy of diffusion has a standard deviation of about 15%. The solution energy's is 0.06 eV for H in alloys and 0.2 eV in nitrides and carbides (of a typical 0.4 eV), 0.2 to 0.3 eV for N, O and F (about 10%), 0.3 to 0.4 eV for B, C and Cl (35 to 50%), and 0.2, 0.45 and 0.7 eV for He, S and Ar (about 20%). Br's is 0.7 eV, as large as its typical value. A smaller difference between two hosts may be chance.", "the_host": {"cells": "3 periodic cells with no surface, chosen from four or five for a low energy and no strong Bragg peak, though so small a cell can be partly ordered or demixed. Learned potentials quenched them from the melt (NEP89, under 1 GPa, at about 8 and 10 K/ps; PET-MAD-S 1.6 at about 200 K/ps). The learned PET-MAD-S 1.6 annealed each briefly and kept whichever of 550 or more local disturbances, swaps of unlike atoms among them, lowered it, and r²SCAN relaxed it to about zero stress, in our DFT code, which also gave its density and modulus. Such a glass can still settle further, and a deposited film can be more porous, less pure or crystalline.", "atoms_in_a_cell": {"Al": 30, "C": 40, "Ti": 40}, "density_g_cm3": 3.9, "rough_bulk_modulus_GPa": 140}, "definitions": "The guest is one added, neutral atom in a cell of fixed size. No atom is taken out, so a slow reaction with the film could end lower. Its solution energy is that of the lowest site found, over the glass and one atom's share of triplet S₂ gas, in the same method. The activation energy of permeation is that of the highest saddle on the lowest chain of hops found that repeats without end, in whichever direction is easiest, from the same zero, and can be negative. That of diffusion is the difference of the two. Both are for a dilute guest that has found the lowest site, with no pores, surfaces or other guests, and none of the three includes vibrations. A chain restores the glass once in each period, so any easier way that leaves it changed, as by trading places with its atoms, is missed. Sites at which the potential shows that the glass has had a fall of its own aren't used. Where DFT still finds that the glass's moves at the site or the saddle lower it without the guest, that energy counts from the lower glass. The guest's own damage can hide such a fall, and none is taken out of the total energies of the chain and the other places. Vibrations are the guest's own, harmonic, with the host held, and at the saddle the two highest count. All three can be real there, since the unstable mode also moves the host. A zero-point term is to be added to its energy. D can be off by several orders of magnitude, and by most when cold. It's the chain's mean squared jump times the quantum harmonic rate from the lowest site over the highest saddle, with no tunnelling, no other sites filled and no other saddles. Its mean over the cells is geometric. A partial volume comes from the rise in pressure and the host's rough bulk modulus, and so does the estimated change at a relaxed volume, which isn't included in any value. Neighbours are at most 15% farther than the nearest atom, or 28% once each distance is divided by the sum of the two covalent radii. atoms_near gives the x, y and z from the guest, in Å, of the atoms within 3.4 Å. Charges are Bader's.", "means_over_the_cells": {"solution_energy_eV": {"r²SCAN": -2.21, "PBEsol": -2.46, "RPBE": -1.71}, "activation_energy_of_permeation_eV": {"r²SCAN": 0.02, "PBEsol": -0.33, "RPBE": 0.32}, "activation_energy_of_diffusion_eV": {"r²SCAN": 2.24, "PBEsol": 2.14, "RPBE": 2.03}, "zero-point_terms_eV": {"r²SCAN": {"solution_energy": 0.03, "activation_energy_of_permeation": 0.02, "activation_energy_of_diffusion": -0.02}}, "log10_of_D_in_m²_per_s": {"25 °C": {"r²SCAN": -44.3, "PBEsol": -42.7, "RPBE": -40.8, "spread": 3.5}, "100 °C": {"r²SCAN": -36.8, "PBEsol": -35.4, "RPBE": -33.9, "spread": 2.8}, "400 °C": {"r²SCAN": -23.3, "PBEsol": -22.6, "RPBE": -21.8, "spread": 1.6}}, "log10_of_the_ideal_gas's_pressure_in_bar_that_half_fills_the_lowest_site": {"25 °C": {"r²SCAN": -64.1, "PBEsol": -72.6, "RPBE": -46.9, "spread": 25.7}, "100 °C": {"r²SCAN": -49.2, "PBEsol": -56.0, "RPBE": -35.5, "spread": 20.5}, "400 °C": {"r²SCAN": -22.9, "PBEsol": -26.7, "RPBE": -15.3, "spread": 11.4}}}, "methods_agree_on_the_sign_of": {"solution_energy": true, "activation_energy_of_permeation": false}, "methods'_spread_as_a_%_of_the_activation_energy_of_diffusion": 9, "by_cell": {"cell 1": {"search": "On the potential, 220 starts, 100 shakes of the lower sites and 655 rough paths gave sites at 94 places over 1 Å apart, and 40 saddles. No saddles were found to join 19 of the paths that were refined, which count by their highest points. Of its 211 minima, 8 weren't used, as the glass there had made a move that, on the potential, also lowers it without the guest. In its further search for the lowest site, 1166 starts had the guest in a host atom's place, and that atom in a hole beside it.", "solution_energy_eV": {"r²SCAN": -2.65, "PBEsol": -3.08, "RPBE": -2.25}, "activation_energy_of_permeation_eV": {"r²SCAN": -0.03, "PBEsol": -0.57, "RPBE": 0.24}, "activation_energy_of_diffusion_eV": {"r²SCAN": 2.62, "PBEsol": 2.51, "RPBE": 2.49}, "r²SCAN": {"lowest_site": {"neighbours_Å": "Al 2.32, Ti 2.34, Ti 2.40, Ti 2.52, Ti 2.59", "charge_e": -1.55, "cell's_moment_μB": {"with_the_guest": 0.0, "glass_alone": 0.0}, "wavenumbers_per_cm": "217, 322, 372", "partial_volume_Å³": 16.1, "estimated_change_at_a_relaxed_volume_eV": -0.08, "host's_largest_move_Å": "C 4.73", "without_the_guest": "the glass relaxes to another state, at +0.11 eV on the searches' settings", "atoms_near": "Al -0.96 -2.10 -0.22; Ti -0.68 1.31 1.82; Ti 2.30 -0.57 -0.39; Ti -2.44 0.05 -0.61; Ti 0.58 2.05 -1.47; Al 1.91 0.59 2.01; Al -0.03 -0.90 -2.75; C -1.70 -1.82 -2.03; C 2.67 1.29 -1.27; C -2.63 1.40 1.28; C -2.72 -1.72 0.57; C 1.92 -1.55 -2.29; C 2.25 -1.55 2.00"}, "highest_saddle": {"neighbours_Å": "Al 2.24, Al 2.25, Al 2.35, Ti 3.14, Ti 3.14, Ti 3.28", "charge_e": -1.73, "cell's_moment_μB": {"with_the_guest": 0.0, "glass_alone": 0.0}, "wavenumbers_per_cm": "69i, 290, 352", "partial_volume_Å³": 12.3, "estimated_change_at_a_relaxed_volume_eV": -0.04, "host's_largest_move_Å": "Al 1.26", "without_the_guest": "the glass relaxes to another state, at +0.50 eV on the searches' settings", "atoms_near": "Al -2.00 -0.70 -0.72; Al 0.65 1.04 -1.88; Al 0.37 0.07 2.32; Al 2.62 -0.73 -0.88; C 0.85 2.79 -0.80; Al -1.64 1.73 1.94; Al -1.86 -1.35 2.05; C 0.02 -1.85 2.47; Ti 0.86 2.75 1.25; Ti -1.38 2.64 -1.00; C -2.03 -2.40 0.41; Al 2.82 0.38 1.57; Ti 0.04 -3.20 0.72"}, "total_energies_over_the_lowest_site's_on_the_searches'_settings_eV": {"an_even_sample_of_the_places": [["4 Al, 3 Ti", 0.77], ["1 Al, 5 Ti", 1.78], ["6 Ti", 2.34], ["3 Al, 4 Ti", 2.57], ["1 Al, 3 Ti", 2.5], ["2 Al, 1 C, 5 Ti", 3.01], ["5 Al, 1 Ti", 3.41], ["1 C, 5 Ti", 3.41], ["2 Al, 1 C, 2 Ti", 4.39], ["1 Al, 1 C, 3 Ti", 5.52]], "one_period_of_the_chain": [{"from": "4 Al, 3 Ti", "site_eV": 2.38, "jump_Å": 2.5, "through": "3 Al, 2 Ti", "converged_saddle_eV": 2.51}, {"from": "4 Al, 3 Ti", "site_eV": 2.13, "jump_Å": 2.6, "through": "5 Al, 1 Ti", "top_eV": 2.38}, {"from": "3 Al, 3 Ti", "site_eV": 0.86, "jump_Å": 0.1, "through": "2 Al, 3 Ti", "top_eV": 0.88}, {"from": "2 Al, 3 Ti", "site_eV": 0.89, "jump_Å": 2.7, "through": "2 Al, 3 Ti", "rough_path's_top_eV": 2.18}, {"from": "2 Al, 4 Ti", "site_eV": 0.9, "jump_Å": 0.3, "through": "2 Al, 4 Ti", "top_eV": 1.35}, {"from": "3 Al, 5 Ti", "site_eV": 0.58, "jump_Å": 0.0, "through": "3 Al, 5 Ti", "top_eV": 0.78}, {"from": "3 Al, 4 Ti", "site_eV": 0.83, "jump_Å": 2.9, "through": "2 Al, 4 Ti", "top_eV": 2.54}, {"from": "2 Al, 4 Ti", "site_eV": 1.64, "jump_Å": 0.8, "through": "2 Al, 3 Ti", "top_eV": 1.6}, {"from": "2 Al, 4 Ti", "site_eV": 1.55, "jump_Å": 3.4, "through": "1 C, 4 Ti", "rough_path's_top_eV": 2.46}, {"from": "2 Al, 4 Ti", "site_eV": 1.82, "jump_Å": 1.2, "through": "3 Al, 3 Ti", "top_eV": 2.72}]}}}, "cell 2": {"search": "On the potential, 220 starts, 100 shakes of the lower sites and 373 rough paths gave sites at 99 places over 1 Å apart, and 45 saddles. No saddles were found to join 15 of the paths that were refined, which count by their highest points. In its further search for the lowest site, 1148 starts had the guest in a host atom's place, and that atom in a hole beside it.", "solution_energy_eV": {"r²SCAN": -1.81, "PBEsol": -2.17, "RPBE": -1.21}, "activation_energy_of_permeation_eV": {"r²SCAN": 0.06, "PBEsol": -0.23, "RPBE": 0.33}, "activation_energy_of_diffusion_eV": {"r²SCAN": 1.87, "PBEsol": 1.94, "RPBE": 1.53}, "r²SCAN": {"lowest_site": {"neighbours_Å": "Ti 2.41, Ti 2.45, Ti 2.47, Ti 2.52, Ti 2.57, Ti 2.66, Al 2.69, Ti 2.86", "charge_e": -1.41, "cell's_moment_μB": {"with_the_guest": 0.0, "glass_alone": 0.0}, "wavenumbers_per_cm": "250, 306, 352", "partial_volume_Å³": 3.2, "estimated_change_at_a_relaxed_volume_eV": -0.01, "host's_largest_move_Å": "C 3.28", "without_the_guest": "the glass relaxes to another state, at +0.67 eV on the searches' settings", "atoms_near": "Ti 0.56 -0.90 -2.16; Ti -2.02 -1.25 -0.62; Ti 0.51 2.17 -1.05; Ti 0.58 1.31 2.08; Ti 0.85 -1.86 1.56; Ti 2.65 0.15 -0.12; Al -1.95 -0.13 1.85; C -0.82 1.13 -2.45; Ti -2.13 1.90 0.13; C 0.37 -2.85 -0.40; C -2.07 0.97 -1.82; C -0.32 -0.48 2.91; C -0.38 2.85 0.88; C 2.30 -0.49 1.98"}, "highest_saddle": {"neighbours_Å": "Al 2.39, Al 2.41, Ti 2.45, Ti 2.45, Ti 2.55, Al 2.74", "charge_e": -1.72, "cell's_moment_μB": {"with_the_guest": 0.0, "glass_alone": 0.0}, "wavenumbers_per_cm": "240, 276, 308", "partial_volume_Å³": 19.0, "estimated_change_at_a_relaxed_volume_eV": -0.14, "host's_largest_move_Å": "Al 2.21", "without_the_guest": "the glass relaxes back", "atoms_near": "Al -1.35 0.08 -1.97; Al -0.32 -2.39 0.04; Ti 2.42 -0.36 0.02; Ti 1.17 1.82 -1.14; Ti 0.69 1.69 1.78; Al -1.96 1.84 0.49; Al -0.88 -1.36 2.39; C 2.55 1.58 0.72; Al 1.72 -0.85 2.53; C -2.86 1.14 -1.19"}, "total_energies_over_the_lowest_site's_on_the_searches'_settings_eV": {"an_even_sample_of_the_places": [["1 Al, 3 Ti", 0.57], ["2 Al, 1 C, 5 Ti", 1.08], ["4 Al, 1 Ti", 1.95], ["3 Al, 2 Ti", 1.72], ["3 Al, 2 Ti", 2.52], ["1 C, 6 Ti", 2.46], ["2 Al, 1 C, 4 Ti", 3.38], ["1 C, 5 Ti", 4.25], ["1 C, 5 Ti", 4.6], ["1 Al, 1 C, 4 Ti", 5.58]], "one_period_of_the_chain": [{"from": "3 Al, 3 Ti", "site_eV": 0.9, "jump_Å": 0.2, "through": "2 Al, 3 Ti", "converged_saddle_eV": 1.88}, {"from": "2 Al, 3 Ti", "site_eV": 0.72, "jump_Å": 0.1, "through": "2 Al, 3 Ti", "top_eV": 1.97}, {"from": "3 Al, 3 Ti", "site_eV": 1.57, "jump_Å": 0.1, "through": "3 Al, 3 Ti", "top_eV": 1.71}, {"from": "2 Al, 3 Ti", "site_eV": 0.71, "jump_Å": 1.8, "through": "3 Al, 2 Ti", "top_eV": 1.22}, {"from": "4 Al, 3 Ti", "site_eV": 0.8, "jump_Å": 2.5, "through": "3 Al, 1 Ti", "top_eV": 1.49}, {"from": "2 Al, 3 Ti", "site_eV": 0.47, "jump_Å": 2.1, "through": "2 Al, 3 Ti", "top_eV": 1.6}, {"from": "3 Al, 3 Ti", "site_eV": 1.12, "jump_Å": 3.1, "through": "3 Al, 3 Ti", "rough_path's_top_eV": 1.7}, {"from": "1 Al, 5 Ti", "site_eV": 0.99, "jump_Å": 0.1, "through": "1 Al, 4 Ti", "top_eV": 1.0}, {"from": "1 Al, 4 Ti", "site_eV": 1.12, "jump_Å": 1.5, "through": "1 Al, 3 Ti", "top_eV": 1.33}, {"from": "2 Al, 4 Ti", "site_eV": 0.91, "jump_Å": 0.0, "through": "2 Al, 4 Ti", "top_eV": 0.86}, {"from": "2 Al, 4 Ti", "site_eV": 0.73, "jump_Å": 3.4, "through": "3 Al, 2 Ti", "top_eV": 1.77}, {"from": "3 Al, 2 Ti", "site_eV": 1.19, "jump_Å": 0.4, "through": "4 Al, 2 Ti", "top_eV": 1.26}, {"from": "3 Al, 2 Ti", "site_eV": 1.3, "jump_Å": 2.0, "through": "3 Al, 2 Ti", "rough_path's_top_eV": 1.7}, {"from": "2 Al, 2 Ti", "site_eV": 1.46, "jump_Å": 1.6, "through": "2 Al, 2 Ti", "top_eV": 1.58}, {"from": "2 Al, 3 Ti", "site_eV": 1.23, "jump_Å": 0.0, "saddle": "none on the potential"}, {"from": "3 Al, 3 Ti", "site_eV": 1.14, "jump_Å": 0.3, "through": "2 Al, 3 Ti", "top_eV": 1.44}]}}}, "cell 3": {"search": "On the potential, 220 starts, 100 shakes of the lower sites and 352 rough paths gave sites at 91 places over 1 Å apart, and 11 saddles. No saddles were found to join 2 of the paths that were refined, which count by their highest points. Of its 144 minima, 2 weren't used, as the glass there had made a move that, on the potential, also lowers it without the guest. In its further search for the lowest site, 1138 starts had the guest in a host atom's place, and that atom in a hole beside it.", "solution_energy_eV": {"r²SCAN": -2.18, "PBEsol": -2.14, "RPBE": -1.66}, "activation_energy_of_permeation_eV": {"r²SCAN": 0.04, "PBEsol": -0.19, "RPBE": 0.4}, "activation_energy_of_diffusion_eV": {"r²SCAN": 2.22, "PBEsol": 1.95, "RPBE": 2.06}, "r²SCAN": {"lowest_site": {"neighbours_Å": "Al 2.29, Ti 2.32, Ti 2.42, Ti 2.48, Ti 2.52, Ti 2.84", "charge_e": -1.58, "cell's_moment_μB": {"with_the_guest": 0.0, "glass_alone": 0.0}, "wavenumbers_per_cm": "223, 314, 382", "partial_volume_Å³": 21.0, "estimated_change_at_a_relaxed_volume_eV": -0.09, "host's_largest_move_Å": "C 2.23", "without_the_guest": "the glass relaxes to another state, at -0.24 eV on the searches' settings, and with only some of those moves to one at -0.43", "atoms_near": "Al 1.50 -0.93 -1.46; Ti -1.24 1.76 0.85; Ti -2.07 -1.23 0.13; Ti 1.32 1.86 -0.98; Ti -1.26 0.70 -2.06; Ti 1.45 -0.32 2.42; C 2.50 1.11 1.34; C -1.18 -1.07 2.66; Al 0.52 -3.04 -0.28; C 2.31 -2.16 0.09; C -2.43 2.00 -1.04; C -2.61 -1.04 -1.87"}, "highest_saddle": {"neighbours_Å": "Al 2.23, Al 2.33, Al 2.36, Ti 2.39, Ti 2.66", "cell's_moment_μB": {"with_the_guest": 0.0, "glass_alone": 0.0}, "wavenumbers_per_cm": "149, 279, 369", "partial_volume_Å³": 15.2, "estimated_change_at_a_relaxed_volume_eV": -0.08, "host's_largest_move_Å": "Al 0.65", "without_the_guest": "the glass relaxes back", "atoms_near": "Al 2.12 0.67 0.01; Al -0.69 -0.88 -2.04; Al -0.85 1.69 -1.42; Ti -0.57 -2.14 0.89; Al -0.99 0.28 2.42; Ti -2.66 -0.11 -0.04; C -1.83 -2.03 -0.89; Al 1.73 -0.92 2.34; Al -1.38 2.70 1.21; Al 1.45 1.91 2.34; Ti 2.60 -2.12 0.04"}, "total_energies_over_the_lowest_site's_on_the_searches'_settings_eV": {"an_even_sample_of_the_places": [["1 Al, 5 Ti", 1.65], ["3 Al, 2 Ti", 2.36], ["4 Al, 2 Ti", 2.78], ["1 Al, 6 Ti", 2.6], ["2 Al, 5 Ti", 2.85], ["1 Al, 6 Ti", 3.66], ["2 Al, 1 C, 3 Ti", 4.05], ["1 C, 5 Ti", 4.84], ["1 Al, 4 Ti", 5.0], ["1 C, 5 Ti", 5.93]], "one_period_of_the_chain": [{"from": "4 Al, 2 Ti", "site_eV": 2.55, "jump_Å": 2.9, "through": "2 Al, 2 Ti", "converged_saddle_eV": 2.63}, {"from": "2 Al, 4 Ti", "site_eV": 1.05, "jump_Å": 0.1, "through": "1 Al, 4 Ti", "rough_path's_top_eV": 2.0}, {"from": "1 Al, 4 Ti", "site_eV": 1.76, "jump_Å": 0.3, "through": "1 Al, 4 Ti", "top_eV": 1.85}, {"from": "1 Al, 4 Ti", "site_eV": 1.7, "jump_Å": 0.9, "saddle": "none on the potential"}, {"from": "2 Al, 3 Ti", "site_eV": 1.19, "jump_Å": 2.8, "through": "2 Al, 2 Ti", "top_eV": 2.87}, {"from": "3 Al, 1 Ti", "site_eV": 1.35, "jump_Å": 0.0, "through": "3 Al, 1 Ti", "top_eV": 2.14}, {"from": "3 Al, 1 Ti", "site_eV": 1.5, "jump_Å": 1.8, "through": "4 Al, 2 Ti", "top_eV": 1.79}, {"from": "5 Al, 1 Ti", "site_eV": 1.33, "jump_Å": 1.7, "saddle": "none on the potential"}, {"from": "4 Al", "site_eV": 2.16, "jump_Å": 0.5, "saddle": "none on the potential"}, {"from": "5 Al, 1 Ti", "site_eV": 2.11, "jump_Å": 1.7, "through": "5 Al, 1 Ti", "top_eV": 2.16}, {"from": "3 Al, 2 Ti", "site_eV": 1.44, "jump_Å": 2.5, "through": "4 Al, 2 Ti", "top_eV": 2.36}]}}}}, "doubts": ["Some of these results are doubtful; see the notes after them."], "notes_on_the_results": {"doubts": ["In cell 1, the guest at another site set off a fall of the glass's own, of 0.67 eV in r²SCAN on the searches' settings, so this cell isn't fully settled. Counted from that lower glass, the site was less deep. That glass's own saddles weren't calculated, so the activation energies are unsure by about as much as the fall.", "In cell 1, at the lowest site one of the host's C atoms has moved 4.7 Å, to another place. The search can miss lower sites of that sort, and the way to this one wasn't calculated.", "In cell 2, at the lowest site one of the host's C atoms has moved 3.3 Å, to another place. The search can miss lower sites of that sort, and the way to this one wasn't calculated.", "In cell 2, the motion across the highest saddle is chiefly that of the host's atoms, so the guest's own vibrations give a poor prefactor.", "In cell 3, some or all of the glass's moves at the lowest site lead, without the guest, to a state 0.42 eV lower in r²SCAN. That energy counts from the lower glass, and the values that rest on it are unsure by as much.", "In cell 3, at the lowest site one of the host's C atoms has moved 2.2 Å, to another place. The search can miss lower sites of that sort, and the way to this one wasn't calculated."]}, "run_times": ["r²SCAN relaxation of the glass alone, in VASP, 3 runs (110 atoms): 512 to 672 s each on 16 vCPUs (AMD EPYC, Intel Xeon).", "a map of the guest's sites and hops on the learned potential PET-MAD-S 1.6, 3 runs (111 atoms): 2,796 to 4,257 s each on 32 vCPUs (AMD EPYC, Intel Xeon).", "r²SCAN single points, relaxations and vibrations at the guest's sites, in VASP, 9 runs (111 atoms): 549 to 2,692 s each on 32 vCPUs (AMD EPYC, Intel Xeon).", "final r²SCAN single point without spin, in VASP, 13 runs (110 to 111 atoms): 628 to 1,098 s each on 32 vCPUs (AMD EPYC, Intel Xeon).", "final r²SCAN single point with spin, in VASP, 3 runs (110 atoms): 1,358 to 2,277 s each on 32 vCPUs (AMD EPYC, Intel Xeon).", "r²SCAN single points with and without spin, in VASP, 10 runs (110 to 111 atoms): 454 to 839 s each on 16 vCPUs (AMD EPYC, Intel Xeon).", "final PBEsol single point without spin, in VASP, 13 runs (110 to 111 atoms): 233 to 577 s each on 32 vCPUs (AMD EPYC, Intel Xeon).", "final RPBE single point without spin, in VASP, 13 runs (110 to 111 atoms): 297 to 513 s each on 32 vCPUs (AMD EPYC, Intel Xeon).", "r²SCAN relaxation of the glass with its guest taken out, in VASP, 35 runs (110 atoms): 585 to 2,770 s each on 16 vCPUs (AMD EPYC, Intel Xeon).", "r²SCAN single points, saddles and vibrations along the guest's chains of hops, in VASP, 3 runs (111 atoms): 5,224 to 11,241 s each on 32 vCPUs (Intel Xeon).", "the guest in the host's atoms' places, on the learned potential PET-MAD-S 1.6, 3 runs (111 atoms): 1,573 to 2,326 s each on 32 vCPUs (AMD EPYC, Intel Xeon).", "r²SCAN single points of the guest's gas or crystal, in VASP (2 atoms): 491 s on 16 vCPUs (AMD EPYC).", "PBEsol single points of the guest's gas or crystal, in VASP (2 atoms): 411 s on 16 vCPUs (AMD EPYC).", "RPBE single points of the guest's gas or crystal, in VASP (2 atoms): 429 s on 16 vCPUs (AMD EPYC)."]}